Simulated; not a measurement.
{"formula": "MnAuTe2", "space_group": "R-3m", "property": "Mössbauer parameters", "of": {"nucleus": "197Au"}, "method": {"name": "r²SCAN+rVV10", "program": "dft", "known_error": "Those of linear gold(I) were 11 to 38% too small, and those of square-planar gold(III) up to 1.9 mm/s off, most of all where the measured one is near zero. These runs use the DFT code's usual PAW data, as the ground state did."}, "notes": ["The hyperfine field rests on the calculated magnetic order, leaves out its orbital and dipolar parts, which can be as large, and isn't given as a value. It has hardly been tested at this nucleus, and may be several times off.", "Spin–orbit coupling is left out, which can move the gradients at and beside Au and Te. In our tests it moved some heavy elements' by next to nothing, and Bi's in Bi₂Se₃ by over half.", "The gradients are those of the magnetic state, whose order, uneven filling of the orbitals or slight distortion can give a site a gradient or an asymmetry that the structure's symmetry forbids.", "The remaining notes are on the crystal's structure and ground state.", "r²SCAN+rVV10 can give a metal moments that are too large, or that the real one lacks, and can choose the wrong order."], "values": {"sites": {"Au": {"isomer_shift_mm_per_s": null, "quadrupole_splitting_mm_per_s": -4.35, "Vzz_1e21_V_per_m2": -41.0, "asymmetry": 0, "Vzz_axis": "along c (towards a neighbouring Te)", "contact_hyperfine_field_T": null}}}, "structure": {"cell": {"a": 4.003, "c": 24.509}, "sites": [["Mn", "3a", 0, 0, 0], ["Au", "3b", 0, 0, 0.5], ["Te", "6c", 0, 0, 0.3953]], "relaxed_in": "r²SCAN+rVV10", "starting_structure": "a calculated one from the Alexandria database"}, "ground_state": {"method": "r²SCAN+rVV10", "program": "dft", "energy_above_hull_meV_per_atom": 116, "magnetic_order": "antiferromagnetic"}, "notes_on_the_results": {"notes": ["The parameters are for atoms at rest. Velocities are for the γ ray of 77.3 keV. The splitting has the sign of eQVzz, for the ground level's tabulated quadrupole moment Q of +547 mb (Stone, IAEA, INDC(NDS)-0833, 2021).", "At Au the isomer shift comes out as +2.24 mm/s.", "At Au the calculation gives a contact hyperfine field of zero.", "By Löwdin's projections in the DFT code, Au's d orbitals hold 9.77 electrons, and dxy + dx²−y² − (dxz + dyz)/2 − dz² is +0.18, with z along the axis of Vzz. These counts move charge from anions to cations, so they compare only between sites with like neighbours, and to about 0.03 electron. A positive imbalance makes Vzz more positive, but uneven p orbitals, which aren't counted, often outweigh it.", "The isomer shift is against a source in Pt, from the density at the nucleus by a straight line that is fitted to the measured shifts of 12 sites. It misses those by nearly a fifth of their range, so the shift isn't given as a value."]}, "run_times": {"this_property": ["r²SCAN+rVV10 single point with electric field gradients (8 atoms, 1,600 k-points, spin-polarised): 51 s on 16 vCPUs (Intel Xeon).", "r²SCAN+rVV10 single point with electric field gradients on a coarser k-mesh as a check, 3 runs (8 atoms, 1,024 k-points, spin-polarised): 54 to 73 s each on 16 vCPUs (Intel Xeon), summing to 3.2 min.", "r²SCAN+rVV10 search for the lowest filling of the orbitals with electric field gradients on a coarser k-mesh as a check (8 atoms, 1,024 k-points, spin-polarised): 74 s on 16 vCPUs (Intel Xeon).", "r²SCAN+rVV10 single point (8 atoms, 1,323 k-points, spin-polarised): 55 s on 16 vCPUs (Intel Xeon).", "Together these used 1.7 vCPU-hours."]}}